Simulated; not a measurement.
{"formula": "LaFeC", "space_group": "C2/m", "property": "magnetocrystalline anisotropy and orbital moments", "method": {"name": "r²SCAN with spin–orbit coupling, in the projected form, by second variation, summed by tetrahedra", "program": "dft", "known_error": "On 20 ferromagnetic metals in our tests, given their measured structures and orders, it had the measured easy direction for 16 and the anisotropy constant within a factor of two for 10, but another order can reverse its sign. r²SCAN has no unique form for spins that can tilt. On 60 random magnets with small cells, in the DFT code but with smearing, older PAW data and coarser k-meshes, the spin–orbit part in its multicollinear form, which we trust less, differed from the projected form's by a median of 21%, and had the other sign for 6. In the projected form, second variation came within 10% of self-consistent runs for 56 of the 58 of those that had both."}, "notes": ["In the calculated order, spins are opposed in all of the Fe–Fe pairs at 2.45 Å and in none at 2.47 Å. The real crystal's pattern can be another.", "The anisotropy is for 0 K, and includes the dipolar energy. We haven't tested the orbital moments against measurements.", "The remaining notes are on the crystal's structure and ground state.", "r²SCAN puts the magnetic metals Cr, Fe and Co too low in energy beside many of their compounds, so one that has been made can seem unstable, most of all where that element is among its competing phases.", "r²SCAN can give a metal moments that are too large, or that the real one lacks, and can choose the wrong order."], "structure": {"cell": {"a": 11.469, "b": 5.261, "c": 3.707, "beta": 109.2}, "sites": [["La", "4i", 0.1552, 0, 0.3944], ["Fe", "4i", 0.4253, 0, 0.1759], ["C", "4i", 0.3989, 0, 0.6464]], "relaxed_in": "r²SCAN", "starting_structure": "a calculated one from the Alexandria database"}, "values": {"anisotropy_constant_MJ_per_m3": 0.11, "anisotropy_energy_meV_per_magnetic_atom": 0.037, "easy_axis": "[102]", "hard_axis": "b", "direction_is_clear_of_the_k_point_error": true, "orbital_moments_μB": {"spins along [102]": {"La": 0.0, "Fe": 0.044, "C": 0.001}, "spins along [−0.13 0 1]": {"La": -0.004, "Fe": 0.054, "C": -0.002}}}, "ground_state": {"method": "r²SCAN", "program": "dft", "energy_above_hull_meV_per_atom": 87, "magnetic_order": "antiferromagnetic"}, "notes_on_the_results": {"notes": ["Spin–orbit coupling is added to the collinear state by second variation. In r²SCAN the spin moments within atomic spheres are Fe ±1.68 μB.", "The easiest direction is [102]. Spins along [−0.13 0 1] cost 0.0367 meV per magnetic atom more, and along b, the hardest, 0.1064. The barrier between the first two is K = 0.111 MJ/m³, to within about 0.010 from the k-points and how they are summed.", "In meV per magnetic atom, the energy along [−0.13 0 1] less that along [102] is made of +0.048 from spin–orbit coupling in second variation with smearing, +0.000 from removing the smearing and −0.012 from the dipolar fields between the atoms (without a sample's shape). Half the change in each element's spin–orbit energy is La +0.049, Fe −0.003, C +0.000. That splits what two elements cause together equally between them, and would add up to the first part if second order were exact.", "Orbital moments are means over a site's atoms, projected on orthogonalised (Löwdin) atomic orbitals, in second variation, and positive where parallel to the atom's spin.", "The dipolar part is summed over the spin density of the run without spin–orbit coupling. It leaves out each atom's field on itself, taking an atom to be all the points that lie nearest to it. With touching spheres as the atoms, it would be −0.008 meV per magnetic atom, in place of −0.012.", "In its projected form, r²SCAN sees the spin density only along the direction that is being tested, so a tilt of the spins away from that direction has no exchange field.", "The finest k-mesh has 1,920 points. The directions' energies are summed on it by tetrahedra, which have no smearing but converge more slowly with the k-mesh. The density, the spin and orbital moments and the elements' shares have a Gaussian smearing of 0.1 eV. The PAW data and the cutoff, of 561 eV, are the defaults of the DFT code."]}, "run_times": {"this_property": ["r²SCAN single point (12 atoms, 240 k-points, spin-polarised): 22 s on 8 vCPUs (Intel Xeon).", "NumPy and SciPy, dipolar sum over the spin density: 3 s on 8 vCPUs (Intel Xeon).", "r²SCAN single point with force-theorem magnetic anisotropy, continued from the converged state (12 atoms, 240 k-points, 1,920-point k-mesh for the non-self-consistent bands, spin-polarised): 4.6 min on 8 vCPUs (Intel Xeon).", "Together these used 40 vCPU-minutes."]}}